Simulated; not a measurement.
{"formula": "LuFe2", "space_group": "Fd-3m", "property": "relaxed structure and ground state", "method": {"name": "r²SCAN+D4", "program": "dft", "in_general": "The crystal is relaxed with density functional theory in a plane-wave PAW code, using r²SCAN+D4, with spin. That is r²SCAN, a meta-GGA functional, with the D4 correction for dispersion forces. DFT starts from a learned potential's guess (PET-MAD or PET-OMat) where that lies near the starting structure, and from the starting structure too where the guess goes far. A few collinear magnetic orders are tried wherever a moment survives, and the relaxation keeps the starting symmetry unless such an order lowers it. All this is at 0 K, for perfectly ordered crystals, without zero-point energy, spin–orbit coupling or a Hubbard U. D4 adds an attraction between pairs of atoms, whose strength goes by their elements, their numbers of neighbours and their estimated charges, and a term for triples. For many elements the pairs' strength can change abruptly with the number of neighbours, which put steps of up to 40 meV per atom in the energies of their measured crystals as we scaled the cells. Such steps turned up with Be, Na, Mg, K, Ca, Cr, Mn, Fe, Co, Ni, Rb, Sr, Tc, Ru, Pd, In, Sn, Cs, Ba, Eu, Re, Os, Tl and Pb, though seldom with some of them. Smaller ones, of up to about 7 meV per atom, also turned up with some of the other elements, most often Mo and W.", "caveats": ["In our tests, without D4, r²SCAN made most magnetic metals' net moments too large, a few by over half. A weak moment can be several times too large, and even a large one may not be real.", "r²SCAN puts the magnetic metals Cr, Fe and Co too low in energy beside many of their compounds, so one that has been made can seem unstable, most of all where that element is among its competing phases. In our tests, the formation energies of CoSb, Co₂P, Zr₂Co, HfCo₂, FeGe, FeSi and Cr₃Si lay about 0.1 to 0.2 eV per atom above measured ones, but those of Pt's alloys with Cr or Fe (CrPt₃, FePt, FePt₃ and Fe₃Pt) lay about as far below."]}, "notes": ["r²SCAN puts the magnetic metals Cr, Fe and Co too low in energy beside many of their compounds, so one that has been made can seem unstable, most of all where that element is among its competing phases. In our tests, the formation energies of CoSb, Co₂P, Zr₂Co, HfCo₂, FeGe, FeSi and Cr₃Si lay about 0.1 to 0.2 eV per atom above measured ones, but those of Pt's alloys with Cr or Fe (CrPt₃, FePt, FePt₃ and Fe₃Pt) lay about as far below.", "In our tests, without D4, r²SCAN made most magnetic metals' net moments too large, a few by over half. A weak moment can be several times too large, and even a large one may not be real.", "The dispersion term of r²SCAN+D4 can change abruptly with an atom's number of neighbours. As we scaled measured crystals' cells, this put steps of up to 39 meV per atom in the energies of some with Fe. We didn't check this crystal or its elements' references for such a step. One could make its cell and energy wrong."], "values": {"volume_Å3_per_atom": 15.51, "density_g_per_cm3": 10.23, "formation_energy_eV_per_atom": -0.054, "band_gap_eV": 0.0, "magnetic_order": "ferromagnetic", "net_spin_moment_μB_per_formula_unit": 3.71, "largest_atomic_spin_moment_μB": 2.49}, "structure": {"origin_choice": 2, "cell": {"a": 7.193}, "sites": [["Lu", "8a", 0.125, 0.125, 0.125], ["Fe", "16d", 0.5, 0.5, 0.5]], "relaxed_in": "r²SCAN+D4", "starting_structure": "a calculated one from the Materials Project", "before_relaxation": {"space_group": "Fd-3m", "origin_choice": 2, "cell": {"a": 7.204}, "sites": [["Lu", "8a", 0.125, 0.125, 0.125], ["Fe", "16d", 0.5, 0.5, 0.5]]}}, "notes_on_the_results": {"notes": ["Relaxed LuFe₂: space group Fd-3m, 6 atoms in the primitive cell, 15.51 Å³ per atom, 10.23 g/cm³", "Neighbours: Lu has 12 Fe at 2.98 Å and 4 Lu at 3.11 Å. Fe has 6 Fe at 2.54 Å and 6 Lu at 2.98 Å [icosahedron].", "Formation energy: −0.054 eV per atom, from hcp Lu (space group P6_3/mmc, ferromagnetic in r²SCAN+D4, unlike the real metal; the moments lower it by about 25 meV per atom) and ferromagnetic bcc Fe (space group Im-3m).", "Magnetism: ferromagnetic, with a net moment of 3.71 μB per formula unit (μ₀M = 0.928 T). The moments within atomic spheres, whose radii are about 0.4 of each atom's shortest bond and so grow with it, are Lu −0.46, Fe 2.49 μB. The opposed moments on Lu are too small to count in the order's name, and over 0.5 μB they would make it ferrimagnetic.", "This is the lowest state found from seven collinear starts. On the structure relaxed from parallel spins, rougher runs with fewer k-points give the states these energies in meV per Fe, by the share of Fe–Fe pairs that are opposed: parallel, 0; 1/4 at 2.54 Å and half at 4.40 Å, +114; 1/3 at 2.54 Å and 2/3 at 4.40 Å, +149; 2/3 at 2.54 Å and 1/3 at 4.40 Å, +297. With each relaxed and with the full k-points, the best other state lies 84 meV per Fe higher. The list leaves out further states, from +308 up.", "Band gap (r²SCAN+D4): none, so it is a metal. The density of states at the Fermi level, averaged over about 0.1 eV, is 1.01 per eV per atom. Its spin polarisation is 73%, in favour of the minority spin."]}, "run_times": {"this_calculation": ["r²SCAN+D4 single point, 2 runs (6 atoms, spin-polarised): 5 s (5×5×5 k-mesh) and 14 s (7×7×7 k-mesh, light settings) on 4 vCPUs.", "r²SCAN+D4 relaxation (6 atoms, 432 k-points, spin-polarised, 5 steps): 15 s on 4 vCPUs (Intel Xeon).", "r²SCAN+D4 relaxation, 2 runs (12 atoms, spin-polarised): 16 s (216 k-points, 6 steps) and 19 s (242 k-points, 7 steps) on 16 vCPUs (AMD EPYC).", "r²SCAN+D4 single point, 9 runs: from 5 s (6 atoms, 7×7×7 k-mesh, light settings) to 33 s (12 atoms, 256 k-points, spin-polarised, light settings) on 4 vCPUs, summing to 2.4 min.", "r²SCAN+D4 single point (12 atoms, 500 k-points, spin-polarised): 13 s on 16 vCPUs (AMD EPYC).", "r²SCAN+D4 single point with band energies (6 atoms, 1,024 k-points, bands at 96 k-points, spin-polarised): 12 s on 4 vCPUs (AMD EPYC).", "Together these used 26 vCPU-minutes."]}}